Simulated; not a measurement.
{"material": "amorphous SiO₂/largely crystalline HfO₂ with an oxide layer of 50% Ca and 50% La", "family": "dipole layers between amorphous silica and largely crystalline hafnia", "design": {"dopant": "Ca", "codopant": "La", "share": 50}, "added_cations_1e14_per_cm2": {"Ca": 3.63, "La": 3.63}, "method": "Learned potentials made this structure. NEP89 quenched the two films, and PET-MAD relaxed them, and then, with every mass set to 25 u, melted the middle of the stack at 5000 K, held it at 3200 K for 4.5 ps, cooled it to 1400 K in 9 ps and then to 100 K, and relaxed it. r²SCAN at 500 eV (PAW, Γ point, dipole correction) then relaxed it for up to 12 steps, towards 0.12 eV/Å. Atoms tagged 0 stayed where the potentials put them, and those tagged 2 moved as one body. The undoped stacks' and crystalline oxides' values were calculated beforehand in the DFT code, with the same PAW files. A threshold shift is the vacuum step of a blank, which is the same stack with a layer of HfO₂, less this stack's.", "check_against_measurements": "This method missed its check: for six elements, differences between mean shifts were 0.32 V off, where 0.25 was allowed and predicting no change gives 0.44. That supports a large change's direction, and not its size. The other quantities are unchecked. No measured shift was compared for Ca.", "limits": "There is no silicon channel, gate metal or fixed charge, and the layer was put at the interface by hand. The potentials have no explicit long-range electrostatics. PET-MAD's energies favour large dipoles more than r²SCAN's do, so it probably exaggerates differences between layers. The slab's free faces can set its gap. The melt's height is fixed by an assumed volume for each oxide, which the added thickness mostly repeats.", "note": "This is one small glass. Its step scatters from glass to glass by 0.6 to 1.2 V, depending on the layer, so only the mean of many is a prediction. A state's shares are as the DFT code divides it among the atoms, and another division would give other shares.", "zero_of_the_shifts": "The blank only adds HfO₂ to HfO₂, which should shift nothing, yet its vacuum step lies 0.26 ± 0.05 V from that of the stack with no layer, for an unknown cause. So the zero of these shifts is unsure by about that much, and those from the blank were mostly more negative than the measured ones.", "threshold_shift_of_all_cells_V": {"mean": -0.722, "standard_error": 0.076, "cells": 127, "mean_from_the_stack_with_no_layer": -0.454}, "r2SCAN": {"vacuum_step_hafnia_less_silica_eV": 0.081, "slab_gap_eV": 3.976, "highest_filled_state_shares": {"O": 0.95, "Si": 0.0, "Hf": 0.03, "La": 0.01, "Ca": 0.01}, "lowest_empty_state_shares": {"O": 0.51, "Si": 0.08, "Hf": 0.02, "La": 0.34, "Ca": 0.05}, "threshold_shift_V": -1.858, "largest_force_left_eV_per_angstrom": 0.068, "dopants": {"Ca": {"effective_coordination_number": 4.78, "oxygen_bond_angstrom": 2.311, "share_of_its_oxygens_on_Si": 0.41, "share_of_its_oxygens_on_Hf": 0.71}, "La": {"effective_coordination_number": 4.96, "oxygen_bond_angstrom": 2.402, "share_of_its_oxygens_on_Si": 0.5, "share_of_its_oxygens_on_Hf": 0.55}}, "Si_O_Si_bridges": 41, "oxygens_on_one_Si": 14, "O_O_bonds": 0}, "structure_from_the_learned_potentials": {"cell_angstrom": [10.5, 10.5, 30.0], "elements": "O O Si O Si Si Si O O O O Si O O O O O O O Si O Si O Si O Si Si O O Si O Si O O O O O Si O O Si O Si Si O O Si O O O O Si Si O O O Si O Si O O O O O O O O Si O Si Si O O O O O Hf O O Hf Hf Hf O O Hf O O O O O Hf O O Hf Hf Hf Hf O O O O O Hf O Hf O O O Hf O O O O O O O Hf Hf Hf Hf Hf O Hf Hf O O O O O O Hf O O Hf O O O Hf O O Hf O O O La Ca Ca La O O O Ca Ca La O O O O La O O O", "tags": "101011100100100101101010100100100100001110111010000001001110011101100010112121111111211222211212121111211221211222221111112121111111211112211111111111111111111111", "positions_angstrom": [[3.636, 1.418, 10.239], [4.858, 1.587, 7.864], [4.841, 6.633, 9.79], [4.294, 5.002, 6.942], [9.863, 1.277, 11.153], [4.435, 1.473, 11.67], [6.426, 3.732, 12.309], [9.667, 4.363, 6.347], [8.791, 8.791, 8.49], [9.08, 1.271, 12.525], [9.619, 6.216, 8.01], [8.195, 3.984, 6.968], [3.653, 5.927, 10.64], [8.882, 0.385, 5.396], [7.023, 5.058, 6.612], [0.905, 4.412, 16.148], [2.601, 3.229, 6.131], [0.917, 0.818, 11.298], [7.322, 3.473, 10.968], [2.325, 1.642, 6.232], [3.122, 1.406, 12.67], [7.65, 1.052, 6.241], [5.533, 0.391, 11.808], [9.894, 7.629, 8.747], [6.071, 7.965, 13.29], [5.708, 5.776, 7.199], [1.197, 8.036, 6.471], [2.551, 9.354, 12.156], [0.794, 8.129, 8.068], [0.125, 5.529, 6.916], [8.639, 8.416, 16.717], [8.999, 10.402, 8.496], [2.305, 1.253, 7.835], [6.134, 5.346, 12.444], [0.942, 1.291, 5.489], [7.701, 0.554, 7.793], [5.988, 5.991, 8.787], [3.509, 1.893, 8.742], [2.742, 9.941, 15.795], [1.093, 0.275, 13.868], [9.065, 9.507, 15.504], [0.524, 9.231, 5.618], [9.6, 6.479, 11.483], [6.548, 6.929, 12.203], [1.238, 1.74, 15.97], [8.339, 3.732, 8.564], [1.841, 3.196, 15.5], [3.242, 3.494, 8.751], [4.696, 9.592, 7.308], [5.389, 7.23, 6.538], [7.774, 2.646, 6.189], [4.857, 0.524, 6.606], [4.173, 8.086, 7.215], [9.27, 5.194, 10.586], [3.883, 7.493, 8.709], [3.593, 0.827, 5.623], [8.666, 3.782, 10.141], [0.492, 6.329, 12.318], [1.901, 0.283, 12.473], [1.544, 5.079, 7.576], [6.196, 0.616, 5.708], [0.689, 7.221, 15.623], [9.882, 2.761, 10.472], [1.345, 3.424, 13.936], [0.556, 6.672, 5.85], [9.154, 0.304, 10.042], [4.914, 3.072, 11.904], [10.387, 0.167, 5.976], [2.803, 8.039, 6.355], [2.924, 4.26, 7.346], [1.394, 0.184, 15.465], [10.269, 0.291, 7.586], [5.003, 2.707, 21.4], [8.538, 1.002, 21.774], [6.088, 4.485, 22.781], [5.013, 9.777, 21.385], [1.814, 6.232, 23.758], [5.145, 6.298, 21.18], [7.296, 2.395, 20.046], [0.647, 5.713, 14.402], [0.169, 8.012, 17.348], [6.345, 0.531, 16.561], [5.731, 0.031, 14.753], [8.647, 7.621, 21.776], [9.499, 0.983, 23.535], [9.816, 2.376, 19.085], [1.808, 8.872, 18.111], [6.087, 0.985, 22.788], [8.285, 2.733, 23.882], [3.143, 7.983, 23.719], [6.976, 6.237, 22.162], [0.61, 7.489, 20.549], [4.327, 7.862, 15.744], [1.814, 9.729, 23.761], [4.053, 8.024, 21.884], [6.977, 2.734, 22.163], [1.207, 2.427, 20.244], [8.283, 6.227, 23.878], [0.484, 4.524, 20.269], [0.083, 9.899, 16.105], [7.518, 9.663, 20.313], [2.994, 1.271, 20.007], [9.5, 4.483, 23.522], [4.697, 0.067, 17.597], [7.498, 3.426, 18.31], [3.139, 0.981, 23.708], [0.062, 2.725, 22.819], [9.402, 4.953, 14.04], [6.977, 9.735, 22.166], [8.506, 4.722, 21.718], [2.73, 6.198, 21.945], [8.282, 9.729, 23.888], [0.061, 6.23, 22.822], [0.061, 9.729, 22.831], [6.086, 7.985, 22.789], [0.774, 4.478, 24.595], [4.094, 4.499, 21.874], [4.028, 0.975, 21.816], [7.659, 8.553, 18.669], [10.428, 4.13, 18.026], [5.248, 6.223, 19.062], [8.912, 3.375, 16.846], [9.499, 7.983, 23.531], [9.602, 6.064, 20.423], [3.141, 4.485, 23.707], [8.727, 4.865, 18.967], [0.152, 6.244, 18.27], [9.754, 9.128, 18.998], [6.015, 4.751, 18.051], [0.417, 0.531, 20.382], [3.823, 8.707, 17.387], [2.504, 9.704, 21.875], [0.773, 0.983, 24.604], [8.91, 0.681, 19.73], [8.188, 7.059, 11.995], [6.967, 3.04, 13.61], [1.75, 3.167, 18.466], [1.813, 2.73, 23.756], [0.772, 7.977, 24.603], [7.386, 6.806, 19.85], [1.403, 9.198, 20.118], [6.185, 2.394, 17.047], [3.911, 4.602, 19.813], [2.46, 2.897, 21.866], [9.08, 2.819, 14.536], [2.169, 6.059, 19.601], [4.168, 9.135, 14.015], [4.036, 2.578, 18.256], [9.024, 8.867, 14.073], [2.709, 5.682, 13.817], [7.698, 0.112, 18.074], [4.075, 5.699, 15.742], [2.055, 7.675, 10.879], [7.312, 10.141, 13.118], [5.759, 8.092, 18.195], [5.808, 7.424, 10.809], [8.239, 0.411, 15.444], [3.36, 3.412, 15.947], [2.747, 4.268, 12.195], [10.213, 7.542, 10.327], [3.296, 8.127, 20.006], [3.668, 6.52, 17.865]]}, "structure_after_r2SCAN": {"cell_angstrom": [10.5, 10.5, 30.0], "elements": "O O Si O Si Si Si O O O O Si O O O O O O O Si O Si O Si O Si Si O O Si O Si O O O O O Si O O Si O Si Si O O Si O O O O Si Si O O O Si O Si O O O O O O O O Si O Si Si O O O O O Hf O O Hf Hf Hf O O Hf O O O O O Hf O O Hf Hf Hf Hf O O O O O Hf O Hf O O O Hf O O O O O O O Hf Hf Hf Hf Hf O Hf Hf O O O O O O Hf O O Hf O O O Hf O O Hf O O O La Ca Ca La O O O Ca Ca La O O O O La O O O", "tags": "101011100100100101101010100100100100001110111010000001001110011101100010112121111111211222211212121111211221211222221111112121111111211112211111111111111111111111", "positions_angstrom": [[3.678, 1.389, 10.222], [4.858, 1.587, 7.864], [4.839, 6.632, 9.792], [4.294, 5.002, 6.942], [9.912, 1.233, 11.135], [4.492, 1.382, 11.647], [6.519, 3.676, 12.308], [9.667, 4.363, 6.347], [8.791, 8.791, 8.49], [9.12, 1.274, 12.502], [9.619, 6.216, 8.01], [8.195, 3.984, 6.968], [3.648, 5.922, 10.63], [8.882, 0.385, 5.396], [7.023, 5.058, 6.612], [1.014, 4.434, 16.155], [2.601, 3.229, 6.131], [0.956, 0.744, 11.302], [7.436, 3.484, 10.98], [2.325, 1.642, 6.232], [3.185, 1.37, 12.656], [7.65, 1.052, 6.241], [5.543, 0.248, 11.763], [9.894, 7.629, 8.747], [6.131, 7.895, 13.317], [5.708, 5.776, 7.199], [1.197, 8.036, 6.471], [2.578, 9.329, 12.251], [0.794, 8.129, 8.068], [0.125, 5.529, 6.916], [8.701, 8.425, 16.727], [8.999, 10.402, 8.496], [2.305, 1.253, 7.835], [6.091, 5.27, 12.438], [0.942, 1.291, 5.489], [7.701, 0.554, 7.793], [5.988, 5.991, 8.787], [3.509, 1.893, 8.742], [2.797, 9.937, 15.796], [1.118, 0.342, 13.897], [9.144, 9.499, 15.517], [0.524, 9.231, 5.618], [9.651, 6.431, 11.496], [6.56, 6.858, 12.215], [1.338, 1.765, 15.998], [8.339, 3.732, 8.564], [1.957, 3.217, 15.531], [3.242, 3.494, 8.751], [4.696, 9.592, 7.308], [5.389, 7.23, 6.538], [7.774, 2.646, 6.189], [4.857, 0.524, 6.606], [4.173, 8.086, 7.215], [9.463, 5.118, 10.588], [3.883, 7.493, 8.709], [3.593, 0.827, 5.623], [8.767, 3.752, 10.123], [0.538, 6.399, 12.345], [1.938, 0.271, 12.512], [1.544, 5.079, 7.576], [6.196, 0.616, 5.708], [0.704, 7.232, 15.642], [9.946, 2.672, 10.37], [1.51, 3.447, 13.954], [0.556, 6.672, 5.85], [9.174, 0.252, 10.049], [5.055, 2.947, 11.884], [10.387, 0.167, 5.976], [2.803, 8.039, 6.355], [2.924, 4.26, 7.346], [1.459, 0.203, 15.49], [10.269, 0.291, 7.586], [5.063, 2.689, 21.419], [8.59, 0.985, 21.8], [6.143, 4.468, 22.805], [5.076, 9.761, 21.409], [1.868, 6.214, 23.782], [5.198, 6.278, 21.219], [7.37, 2.397, 20.067], [0.742, 5.748, 14.417], [0.226, 8.015, 17.394], [6.412, 0.528, 16.578], [5.789, 0.014, 14.761], [8.698, 7.604, 21.797], [9.553, 0.966, 23.56], [9.867, 2.373, 19.079], [1.876, 8.861, 18.139], [6.141, 0.968, 22.813], [8.339, 2.716, 23.907], [3.198, 7.966, 23.744], [7.031, 6.22, 22.187], [0.676, 7.487, 20.583], [4.437, 7.879, 15.818], [1.868, 9.712, 23.786], [4.112, 8.009, 21.92], [7.032, 2.717, 22.188], [1.277, 2.42, 20.257], [8.337, 6.21, 23.902], [0.554, 4.507, 20.298], [0.15, 9.917, 16.127], [7.584, 9.66, 20.334], [3.058, 1.27, 20.023], [9.555, 4.466, 23.547], [4.777, 0.072, 17.623], [7.616, 3.404, 18.319], [3.194, 0.964, 23.733], [0.117, 2.708, 22.844], [9.534, 4.931, 14.011], [7.032, 9.718, 22.19], [8.565, 4.707, 21.741], [2.788, 6.182, 21.973], [8.337, 9.712, 23.913], [0.116, 6.213, 22.846], [0.115, 9.712, 22.855], [6.141, 7.968, 22.814], [0.828, 4.461, 24.62], [4.151, 4.476, 21.912], [4.085, 0.956, 21.851], [7.715, 8.555, 18.699], [10.524, 4.142, 18.034], [5.346, 6.2, 19.117], [9.025, 3.392, 16.838], [9.553, 7.966, 23.556], [9.668, 6.042, 20.451], [3.196, 4.468, 23.732], [8.808, 4.862, 18.974], [0.245, 6.242, 18.297], [9.823, 9.115, 19.019], [6.099, 4.719, 18.112], [0.471, 0.532, 20.412], [3.902, 8.71, 17.456], [2.565, 9.699, 21.903], [0.828, 0.966, 24.629], [8.976, 0.68, 19.762], [8.193, 6.915, 11.968], [7.069, 3.022, 13.623], [1.824, 3.172, 18.478], [1.867, 2.713, 23.78], [0.827, 7.96, 24.627], [7.434, 6.783, 19.875], [1.459, 9.195, 20.15], [6.288, 2.387, 17.051], [3.981, 4.594, 19.843], [2.521, 2.874, 21.892], [9.196, 2.81, 14.555], [2.246, 6.065, 19.637], [4.228, 9.088, 14.06], [4.141, 2.61, 18.325], [9.104, 8.866, 14.075], [2.819, 5.787, 13.867], [7.758, 0.104, 18.089], [4.21, 5.727, 15.838], [2.037, 7.654, 10.996], [7.359, 10.125, 13.15], [5.822, 8.089, 18.255], [5.812, 7.38, 10.833], [8.307, 0.401, 15.446], [3.478, 3.444, 15.964], [3.015, 4.299, 12.332], [10.201, 7.524, 10.328], [3.36, 8.135, 20.034], [3.757, 6.519, 17.914]]}, "run_times": ["melt and quench of 2 cells with the learned potential PET-MAD, 64 runs (162 atoms): 2,109 to 5,651 s each on 4 vCPUs (AMD EPYC, Intel Xeon).", "r²SCAN relaxation, 128 runs (162 atoms): 99 to 1,797 s each on 16 vCPUs (AMD EPYC, Intel Xeon).", "HSE06 single point, 4 runs (162 atoms): 420 to 709 s each on 16 vCPUs (AMD EPYC)."]}